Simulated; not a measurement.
{"material": "amorphous SiO₂/largely crystalline HfO₂ with an oxide layer of Eu, at 3.6×10¹⁴ cations/cm²", "family": "thinner and thicker dipole layers between amorphous silica and largely crystalline hafnia", "design": {"dopant": "Eu", "codopant": null, "share": 50, "cations": 4}, "added_cations_1e14_per_cm2": {"Eu": 3.63}, "method": "Learned potentials made this structure. NEP89 quenched the two films, and PET-MAD relaxed them, and then, with every mass set to 25 u, melted the middle of the stack at 5000 K, held it at 3200 K for 4.5 ps, cooled it to 1400 K in 9 ps and then to 100 K, and relaxed it. r²SCAN in VASP at 420 eV (PAW, Γ point, dipole correction) then relaxed it for up to 12 steps, towards 0.12 eV/Å. Atoms tagged 0 stayed where the potentials put them, and those tagged 2 moved as one body. A threshold shift is the vacuum step of a blank, which is the same stack with a layer of HfO₂, less this stack's. The learned potential is poor for open 4f shells, so it melted Y in place of Eu, and only the DFT relaxation tells the two apart. There Eu is trivalent, with its 4f electrons held in the core, so their levels are left out of the gap. Our DFT code has no PAW file of Eu, Gd or Yb with 4f in the core, so VASP calculated these cells. The undoped ones are our DFT code's. The blank's layer has as many cations as this one. What HSE06 adds to the blank is taken from a blank with eight. No cell was tested for whether bonds still join the silica to the hafnia.", "check_against_measurements": "At this dose the method failed its check. With La, Al and Y, mean shifts from the blank were 0.165 V off, where predicting no shift gives 0.166, though the three came out in the measured order. From the stack with no layer, which wasn't the check's zero, they were 0.05 V off. The measured values were interpolated or scaled from other doses, and the other elements and quantities are unchecked at this one. No measured shift was compared for Eu.", "limits": "There is no silicon channel, gate metal or fixed charge, and the layer was put at the interface by hand. The potentials have no explicit long-range electrostatics. PET-MAD's energies favour large dipoles more than r²SCAN's do, so it probably exaggerates differences between layers. The slab's free faces can set its gap. The melt's height is fixed by an assumed volume for each oxide, which the added thickness mostly repeats.", "note": "This is one small glass. Its step scatters from glass to glass by 0.6 to 1.2 V, depending on the layer, so only the mean of many is a prediction. A state's shares are of its weight inside VASP's PAW spheres, and another division would give other shares.", "zero_of_the_shifts": "The blank only adds HfO₂ to HfO₂, which should shift nothing, yet its vacuum step lies 0.21 ± 0.05 V from that of the stack with no layer, for an unknown cause. So the zero of these shifts is unsure by about that much, and those from the blank were mostly more negative than the measured ones.", "threshold_shift_of_all_cells_V": {"mean": -0.26, "standard_error": 0.078, "cells": 127, "mean_from_the_stack_with_no_layer": -0.049}, "r2SCAN": {"vacuum_step_hafnia_less_silica_eV": -2.304, "slab_gap_eV": 3.082, "highest_filled_state_shares": {"O": 0.95, "Si": 0.01, "Hf": 0.0, "Eu": 0.04}, "lowest_empty_state_shares": {"O": 0.13, "Si": 0.0, "Hf": 0.85, "Eu": 0.02}, "threshold_shift_V": 0.425, "largest_force_left_eV_per_angstrom": 0.159, "dopants": {"Eu": {"effective_coordination_number": 4.56, "oxygen_bond_angstrom": 2.252, "share_of_its_oxygens_on_Si": 0.5, "share_of_its_oxygens_on_Hf": 0.56}}, "Si_O_Si_bridges": 41, "oxygens_on_one_Si": 14, "O_O_bonds": 0}, "structure_from_the_learned_potentials": {"cell_angstrom": [10.5, 10.5, 28.0], "elements": "O Si Si O O Si Si O O Si O O O O O O Si Si O O O O O Si O O O O O Si O O Si Si Si O O O O O Si O Si O O Si O Si O O O O O O Si Si Si O Si O Si O O O O O Si Si Si O O O O O Hf O O O O O Hf O Hf O Hf O O O O Hf O O O O O Hf O Hf Hf O Hf O O Hf Hf O O O O Hf O O Hf O O Hf Hf O Hf Hf O Hf Hf O O O Hf O O O O Hf O Hf O O Hf Hf O O O O O O O Eu Eu O O Eu O O O Eu", "tags": "1000100101101101111100110000111110100111001011001001100111001011001001112222122121212212112222211222212112121122122112121111112121122112221111111111111111", "positions_angstrom": [[0.1, 4.873, 12.152], [0.858, 0.258, 6.53], [0.683, 7.931, 6.182], [0.767, 7.976, 7.812], [4.562, 6.756, 12.708], [5.648, 7.048, 6.437], [1.409, 3.101, 6.595], [5.359, 8.298, 14.848], [6.904, 7.275, 5.384], [1.194, 1.783, 12.269], [10.464, 9.279, 12.013], [8.52, 2.298, 8.057], [10.118, 1.611, 12.197], [5.676, 0.552, 11.545], [2.857, 6.079, 7.902], [2.004, 0.539, 11.528], [2.371, 6.612, 15.927], [7.193, 1.051, 11.814], [8.596, 7.809, 11.042], [1.825, 8.837, 10.18], [10.346, 3.455, 6.337], [1.143, 9.414, 5.648], [0.164, 0.071, 14.773], [9.195, 9.276, 10.952], [4.306, 6.373, 5.781], [8.108, 4.556, 6.836], [7.948, 8.412, 7.469], [8.141, 2.042, 5.584], [8.142, 10.255, 11.63], [8.159, 2.996, 9.49], [8.109, 5.468, 11.958], [3.544, 6.517, 10.334], [4.709, 7.19, 11.171], [8.178, 8.204, 5.848], [5.163, 10.076, 10.323], [1.36, 10.481, 8.053], [1.685, 6.778, 5.654], [1.512, 2.973, 11.154], [6.455, 9.481, 9.482], [2.042, 8.746, 13.032], [8.206, 0.493, 6.138], [6.148, 6.028, 7.585], [9.338, 5.382, 13.044], [6.993, 0.261, 7.233], [1.363, 5.595, 16.737], [1.629, 9.436, 11.676], [1.627, 2.932, 8.182], [8.802, 3.104, 6.661], [9.917, 9.576, 9.539], [5.395, 8.51, 7.166], [6.852, 3.969, 9.087], [9.571, 3.687, 9.999], [3.756, 4.038, 9.531], [9.749, 0.4, 6.652], [2.838, 5.842, 6.308], [0.442, 4.202, 10.714], [7.761, 6.48, 10.718], [4.518, 8.794, 11.076], [6.639, 9.308, 7.901], [1.596, 1.596, 5.962], [4.968, 6.806, 14.241], [2.412, 4.269, 6.022], [4.216, 0.385, 9.36], [7.612, 2.068, 10.65], [9.667, 7.594, 5.659], [8.064, 9.692, 5.143], [2.909, 5.378, 9.376], [0.899, 9.18, 8.903], [7.376, 5.182, 8.153], [8.254, 6.054, 9.221], [6.419, 6.098, 14.516], [1.328, 5.214, 9.85], [4.62, 6.549, 21.046], [4.289, 8.299, 22.856], [3.141, 10.049, 22.43], [7.098, 4.799, 22.81], [8.808, 8.817, 15.212], [9.542, 8.302, 22.854], [7.141, 10.053, 20.851], [1.674, 2.013, 13.801], [0.477, 1.3, 21.324], [6.051, 8.28, 19.317], [5.734, 4.799, 21.332], [3.652, 9.508, 18.467], [3.144, 3.049, 22.428], [1.846, 4.805, 22.806], [5.858, 10.301, 16.836], [7.147, 6.543, 20.849], [0.66, 4.901, 19.185], [9.242, 10.244, 16.673], [4.617, 3.049, 21.037], [4.615, 10.052, 21.046], [9.868, 6.553, 21.041], [1.845, 1.3, 22.796], [9.542, 4.805, 22.857], [1.892, 6.405, 18.75], [1.35, 7.665, 15.315], [8.397, 6.55, 22.434], [5.732, 1.302, 21.335], [9.54, 1.295, 22.852], [8.395, 3.05, 22.439], [9.172, 3.601, 18.036], [1.892, 3.053, 20.844], [7.493, 2.852, 18.654], [4.333, 2.6, 17.774], [7.147, 3.05, 20.852], [0.699, 10.305, 17.12], [9.868, 3.054, 21.048], [2.655, 1.448, 17.913], [1.83, 10.129, 18.745], [9.861, 10.05, 21.036], [7.1, 8.299, 22.802], [4.366, 8.91, 16.721], [1.892, 10.047, 20.843], [1.896, 6.549, 20.844], [7.315, 7.467, 15.67], [1.987, 1.118, 15.685], [4.286, 1.304, 22.856], [1.208, 3.0, 18.433], [3.144, 6.548, 22.432], [3.095, 7.234, 17.276], [6.986, 6.592, 18.615], [0.183, 8.601, 14.087], [3.071, 4.026, 18.313], [0.736, 2.739, 16.47], [8.103, 8.899, 17.728], [0.482, 4.804, 21.329], [3.136, 10.01, 15.668], [1.848, 8.302, 22.801], [6.18, 6.745, 10.667], [8.267, 6.228, 17.006], [8.395, 10.049, 22.432], [7.098, 1.304, 22.811], [6.759, 10.116, 18.69], [3.983, 2.137, 15.853], [4.288, 4.795, 22.851], [0.481, 8.303, 21.326], [5.73, 8.301, 21.332], [6.282, 2.866, 17.029], [0.592, 1.302, 19.299], [6.306, 4.783, 19.088], [0.995, 8.158, 19.098], [8.253, 0.941, 18.403], [5.691, 1.456, 19.164], [5.88, 7.263, 17.088], [9.455, 1.993, 14.142], [6.123, 1.431, 15.327], [8.264, 1.196, 15.762], [7.28, 1.652, 13.317], [2.952, 2.096, 9.526], [9.192, 4.261, 14.269], [9.627, 6.79, 13.789], [3.63, 6.182, 15.007], [9.82, 4.763, 16.369]]}, "structure_after_r2SCAN": {"cell_angstrom": [10.5, 10.5, 28.0], "elements": "O Si Si O O Si Si O O Si O O O O O O Si Si O O O O O Si O O O O O Si O O Si Si Si O O O O O Si O Si O O Si O Si O O O O O O Si Si Si O Si O Si O O O O O Si Si Si O O O O O Hf O O O O O Hf O Hf O Hf O O O O Hf O O O O O Hf O Hf Hf O Hf O O Hf Hf O O O O Hf O O Hf O O Hf Hf O Hf Hf O Hf Hf O O O Hf O O O O Hf O Hf O O Hf Hf O O O O O O O Eu Eu O O Eu O O O Eu", "tags": "1000100101101101111100110000111110100111001011001001100111001011001001112222122121212212112222211222212112121122122112121111112121122112221111111111111111", "positions_angstrom": [[0.128, 4.78, 12.157], [0.858, 0.258, 6.53], [0.683, 7.931, 6.182], [0.767, 7.976, 7.812], [4.641, 6.662, 12.735], [5.648, 7.048, 6.437], [1.409, 3.101, 6.595], [5.324, 8.299, 14.859], [6.904, 7.275, 5.384], [1.196, 1.743, 12.268], [10.456, 9.291, 12.026], [8.52, 2.298, 8.057], [10.122, 1.561, 12.156], [5.618, 0.541, 11.475], [2.857, 6.079, 7.902], [2.032, 0.49, 11.582], [2.328, 6.594, 15.932], [7.129, 1.034, 11.763], [8.581, 7.817, 11.045], [1.816, 8.816, 10.183], [10.346, 3.455, 6.337], [1.143, 9.414, 5.648], [0.084, 0.087, 14.8], [9.189, 9.28, 10.956], [4.306, 6.373, 5.781], [8.108, 4.556, 6.836], [7.948, 8.412, 7.469], [8.141, 2.042, 5.584], [8.115, 10.263, 11.604], [8.158, 2.994, 9.485], [8.143, 5.464, 11.946], [3.538, 6.476, 10.374], [4.728, 7.121, 11.196], [8.178, 8.204, 5.848], [5.138, 9.99, 10.301], [1.36, 10.481, 8.053], [1.685, 6.778, 5.654], [1.529, 2.92, 11.147], [6.465, 9.442, 9.488], [2.024, 8.666, 13.029], [8.206, 0.493, 6.138], [6.148, 6.028, 7.585], [9.388, 5.383, 13.011], [6.993, 0.261, 7.233], [1.324, 5.57, 16.73], [1.626, 9.393, 11.684], [1.627, 2.932, 8.182], [8.802, 3.104, 6.661], [9.923, 9.581, 9.55], [5.395, 8.51, 7.166], [6.852, 3.969, 9.087], [9.574, 3.661, 10.006], [3.793, 4.033, 9.484], [9.749, 0.4, 6.652], [2.838, 5.842, 6.308], [0.462, 4.151, 10.699], [7.775, 6.474, 10.708], [4.557, 8.73, 11.137], [6.639, 9.308, 7.901], [1.596, 1.596, 5.962], [4.981, 6.774, 14.28], [2.412, 4.269, 6.022], [4.177, 0.218, 9.291], [7.58, 2.069, 10.634], [9.667, 7.594, 5.659], [8.064, 9.692, 5.143], [2.92, 5.363, 9.368], [0.899, 9.18, 8.903], [7.376, 5.182, 8.153], [8.271, 6.044, 9.215], [6.425, 6.106, 14.654], [1.343, 5.177, 9.846], [4.563, 6.477, 21.027], [4.233, 8.227, 22.838], [3.085, 9.977, 22.412], [7.042, 4.727, 22.792], [8.826, 8.737, 15.192], [9.486, 8.23, 22.835], [7.085, 9.981, 20.832], [1.648, 1.986, 13.811], [0.421, 1.227, 21.305], [6.026, 8.234, 19.325], [5.678, 4.726, 21.313], [3.583, 9.484, 18.43], [3.088, 2.977, 22.409], [1.79, 4.733, 22.788], [5.727, 10.266, 16.831], [7.091, 6.471, 20.83], [0.577, 4.847, 19.169], [9.197, 10.234, 16.598], [4.561, 2.977, 21.019], [4.559, 9.98, 21.027], [9.812, 6.481, 21.022], [1.788, 1.227, 22.778], [9.486, 4.733, 22.838], [1.868, 6.312, 18.74], [1.336, 7.698, 15.365], [8.341, 6.478, 22.415], [5.676, 1.23, 21.317], [9.484, 1.223, 22.833], [8.339, 2.978, 22.42], [9.015, 3.567, 18.057], [1.835, 2.981, 20.826], [7.394, 2.75, 18.662], [4.256, 2.658, 17.833], [7.091, 2.978, 20.834], [0.655, 10.311, 17.126], [9.811, 2.981, 21.03], [2.65, 1.46, 18.077], [1.764, 10.078, 18.744], [9.805, 9.978, 21.017], [7.044, 8.227, 22.784], [4.238, 8.902, 16.68], [1.835, 9.974, 20.825], [1.84, 6.477, 20.825], [7.238, 7.559, 15.793], [1.887, 1.151, 15.702], [4.23, 1.232, 22.838], [1.187, 2.94, 18.518], [3.088, 6.476, 22.413], [3.036, 7.201, 17.296], [6.783, 6.475, 18.615], [0.185, 8.575, 14.076], [3.003, 4.099, 18.382], [0.696, 2.708, 16.57], [7.94, 8.914, 17.541], [0.426, 4.732, 21.311], [3.092, 10.091, 15.639], [1.792, 8.229, 22.782], [6.187, 6.687, 10.653], [8.134, 6.243, 17.104], [8.339, 9.977, 22.414], [7.042, 1.232, 22.793], [6.667, 10.064, 18.65], [3.819, 2.224, 15.941], [4.232, 4.723, 22.832], [0.425, 8.231, 21.307], [5.674, 8.229, 21.313], [6.188, 2.817, 17.042], [0.512, 1.234, 19.301], [6.1, 4.673, 19.109], [0.968, 8.089, 19.097], [8.167, 0.877, 18.39], [5.631, 1.389, 19.166], [5.726, 7.237, 17.128], [9.334, 2.017, 14.082], [5.926, 1.413, 15.275], [8.13, 1.112, 15.718], [7.186, 1.634, 13.268], [2.996, 2.042, 9.513], [9.167, 4.321, 14.271], [9.777, 6.809, 13.648], [3.603, 6.189, 15.017], [9.735, 4.772, 16.424]]}, "run_times": ["melt and quench of 2 cells with the learned potential PET-MAD, 64 runs (154 atoms): 1,886 to 5,614 s each on 4 vCPUs (AMD EPYC, Intel Xeon).", "r²SCAN relaxation in VASP, 127 runs (154 atoms): 874 to 3,984 s each on 16 vCPUs (AMD EPYC, Intel Xeon).", "HSE06 single point in VASP, 4 runs (154 atoms): 1,485 to 1,872 s each on 16 vCPUs (AMD EPYC, Intel Xeon)."]}